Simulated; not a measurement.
{"series": "recombinative desorption, as the reaction changes (crystal: Si; face: (001)-2×1; cover of the other sites: H; site: neighbouring atoms of two dimers in one row; a guest atom: with one Ge atom in the nearest like top site that isn't bonded to the site)", "what_changes": "the reaction", "about": "These values are gathered from the members' own records, and the series may have further members that aren't given here. A pair of members is compared in the methods that have both. The methods disagree on it if two put it in opposite orders, each by more than any stated margin, and it's otherwise too close to tell if one is within that margin. Signs are counted likewise. A percentage is null where the mean size is within the margin. Agreement between methods doesn't show that they're right.", "quantities": [{"quantity": "the barrier from the lowest earlier minimum on the surface to the saddle, in eV", "methods_and_checks": [{"for": ["Cl* + H* → HCl(g), at neighbouring atoms of two dimers in one row (Si–Cl and Si–H)"], "about": "Plane-wave PAW DFT on slabs in the DFT code, with no zero-point terms. A learned potential proposed the structures, r²SCAN+rVV10 converged them, and any other method is a single point on those. This sort of step missed our check against measurements. Against 6 measured barriers to the desorption of H₂ from Si, Ge and diamond, and of HCl and HBr from Ge, with zero-point terms added and the lowest of our mechanisms for each, r²SCAN+rVV10 was off by 0.33 eV on average (15% of their mean size), and too high in 4. On the same structures the error was 0.34 eV (15%) in HSE06-D3(BJ), 0.43 eV (19%) in rev-vdW-DF2, 0.49 eV (21%) in RPBE. Of 8 differences over 0.3 eV between those cases, r²SCAN+rVV10 had the right sign in 8, and was off by 0.63 eV (39%) on average. Most of the references rest on desorption peaks with an assumed prefactor, and are uncertain by about 15%. The largest misses, on diamond, are each for one mechanism. RPBE has no dispersion term, so can put a state that dispersion binds, as it does a large adsorbed molecule, far too high. The methods' agreement is therefore also counted without it. A value “on a cluster” is a hybrid's on the slab, corrected to the named method on a cluster that is cut from it, and so isn't independent of that hybrid's."}, {"for": ["H* + H* → H₂(g), at neighbouring atoms of two dimers in one row (Si–H and Si–H)"], "about": "Plane-wave PAW DFT on slabs in the DFT code, with no zero-point terms. A learned potential proposed the structures, r²SCAN+rVV10 converged them, and any other method is a single point on those. This sort of step missed our check against measurements. Against 6 measured barriers to the desorption of H₂ from Si, Ge and diamond, and of HCl and HBr from Ge, with zero-point terms added and the lowest of our mechanisms for each, r²SCAN+rVV10 was off by 0.33 eV on average (15% of their mean size), and too high in 4. On the same structures the error was 0.34 eV (15%) in HSE06-D3(BJ), 0.43 eV (19%) in rev-vdW-DF2, 0.49 eV (21%) in RPBE. Of 8 differences over 0.3 eV between those cases, r²SCAN+rVV10 had the right sign in 8, and was off by 0.63 eV (39%) on average. Most of the references rest on desorption peaks with an assumed prefactor, and are uncertain by about 15%. The largest misses, on diamond, are each for one mechanism. RPBE has no dispersion term, so can put a state that dispersion binds, as it does a large adsorbed molecule, far too high. The methods' agreement is therefore also counted without it."}], "members": [{"member": "Cl* + H* → HCl(g), at neighbouring atoms of two dimers in one row (Si–Cl and Si–H)", "note": "Its own record lists a doubt. Its saddle is very loose, or another motion's.", "r²SCAN+rVV10": 3.16, "CCSD(T) on a cluster": 3.23, "HSE06-D3(BJ)": 3.11, "rev-vdW-DF2": 2.87, "RPBE": 2.86, "ωB97M-V on a cluster": 3.24}, {"member": "H* + H* → H₂(g), at neighbouring atoms of two dimers in one row (Si–H and Si–H)", "r²SCAN+rVV10": 2.33, "HSE06-D3(BJ)": 2.31, "rev-vdW-DF2": 2.08, "RPBE": 2.12, "ωB97M-V": 2.84}], "agreement": {"margin": 0.03, "all methods but CCSD(T) on a cluster and RPBE and ωB97M-V on a cluster": {"on_each_member's_sign": {"agree": 2, "disagree": 0}, "on_each_pair's_order": {"agree": 1, "disagree": 0}}, "all methods": {"on_each_member's_sign": {"agree": 2, "disagree": 0}, "on_each_pair's_order": {"agree": 1, "disagree": 0}}, "HSE06-D3(BJ) against r²SCAN+rVV10": {"on_each_member's_sign": {"agree": 2, "disagree": 0}, "on_each_pair's_order": {"agree": 1, "disagree": 0}, "mean_difference": -0.035, "mean_absolute_difference_as_percent_of_the_mean_size": 1.3, "mean_absolute_difference_in_changes_between_members_as_percent_of_their_mean_size": 3.6}, "rev-vdW-DF2 against r²SCAN+rVV10": {"on_each_member's_sign": {"agree": 2, "disagree": 0}, "on_each_pair's_order": {"agree": 1, "disagree": 0}, "mean_difference": -0.27, "mean_absolute_difference_as_percent_of_the_mean_size": 9.8, "mean_absolute_difference_in_changes_between_members_as_percent_of_their_mean_size": 4.8}, "RPBE against r²SCAN+rVV10": {"on_each_member's_sign": {"agree": 2, "disagree": 0}, "on_each_pair's_order": {"agree": 1, "disagree": 0}, "mean_difference": -0.255, "mean_absolute_difference_as_percent_of_the_mean_size": 9.3, "mean_absolute_difference_in_changes_between_members_as_percent_of_their_mean_size": 10.8}}}, {"quantity": "the largest rise on the whole way from the reactants to the products, any desorption included, in eV", "methods_and_checks": [{"for": ["Cl* + H* → HCl(g), at neighbouring atoms of two dimers in one row (Si–Cl and Si–H)"], "about": "Plane-wave PAW DFT on slabs in the DFT code, with no zero-point terms. A learned potential proposed the structures, r²SCAN+rVV10 converged them, and any other method is a single point on those. This sort of step missed our check against measurements. Against 6 measured barriers to the desorption of H₂ from Si, Ge and diamond, and of HCl and HBr from Ge, with zero-point terms added and the lowest of our mechanisms for each, r²SCAN+rVV10 was off by 0.33 eV on average (15% of their mean size), and too high in 4. On the same structures the error was 0.34 eV (15%) in HSE06-D3(BJ), 0.43 eV (19%) in rev-vdW-DF2, 0.49 eV (21%) in RPBE. Of 8 differences over 0.3 eV between those cases, r²SCAN+rVV10 had the right sign in 8, and was off by 0.63 eV (39%) on average. Most of the references rest on desorption peaks with an assumed prefactor, and are uncertain by about 15%. The largest misses, on diamond, are each for one mechanism. RPBE has no dispersion term, so can put a state that dispersion binds, as it does a large adsorbed molecule, far too high. The methods' agreement is therefore also counted without it. A value “on a cluster” is a hybrid's on the slab, corrected to the named method on a cluster that is cut from it, and so isn't independent of that hybrid's."}, {"for": ["H* + H* → H₂(g), at neighbouring atoms of two dimers in one row (Si–H and Si–H)"], "about": "Plane-wave PAW DFT on slabs in the DFT code, with no zero-point terms. A learned potential proposed the structures, r²SCAN+rVV10 converged them, and any other method is a single point on those. This sort of step missed our check against measurements. Against 6 measured barriers to the desorption of H₂ from Si, Ge and diamond, and of HCl and HBr from Ge, with zero-point terms added and the lowest of our mechanisms for each, r²SCAN+rVV10 was off by 0.33 eV on average (15% of their mean size), and too high in 4. On the same structures the error was 0.34 eV (15%) in HSE06-D3(BJ), 0.43 eV (19%) in rev-vdW-DF2, 0.49 eV (21%) in RPBE. Of 8 differences over 0.3 eV between those cases, r²SCAN+rVV10 had the right sign in 8, and was off by 0.63 eV (39%) on average. Most of the references rest on desorption peaks with an assumed prefactor, and are uncertain by about 15%. The largest misses, on diamond, are each for one mechanism. RPBE has no dispersion term, so can put a state that dispersion binds, as it does a large adsorbed molecule, far too high. The methods' agreement is therefore also counted without it."}], "members": [{"member": "Cl* + H* → HCl(g), at neighbouring atoms of two dimers in one row (Si–Cl and Si–H)", "note": "Its own record lists a doubt. Its saddle is very loose, or another motion's.", "r²SCAN+rVV10": 3.16, "CCSD(T) on a cluster": 3.23, "HSE06-D3(BJ)": 3.15, "rev-vdW-DF2": 3.1, "RPBE": 2.86, "ωB97M-V on a cluster": 3.24}, {"member": "H* + H* → H₂(g), at neighbouring atoms of two dimers in one row (Si–H and Si–H)", "r²SCAN+rVV10": 2.33, "HSE06-D3(BJ)": 2.33, "rev-vdW-DF2": 2.24, "RPBE": 2.12, "ωB97M-V": 2.84}], "agreement": {"margin": 0.03, "all methods but CCSD(T) on a cluster and RPBE and ωB97M-V on a cluster": {"on_each_member's_sign": {"agree": 2, "disagree": 0}, "on_each_pair's_order": {"agree": 1, "disagree": 0}}, "all methods": {"on_each_member's_sign": {"agree": 2, "disagree": 0}, "on_each_pair's_order": {"agree": 1, "disagree": 0}}, "HSE06-D3(BJ) against r²SCAN+rVV10": {"on_each_member's_sign": {"agree": 2, "disagree": 0}, "on_each_pair's_order": {"agree": 1, "disagree": 0}, "mean_difference": -0.005, "mean_absolute_difference_as_percent_of_the_mean_size": 0.2, "mean_absolute_difference_in_changes_between_members_as_percent_of_their_mean_size": 1.2}, "rev-vdW-DF2 against r²SCAN+rVV10": {"on_each_member's_sign": {"agree": 2, "disagree": 0}, "on_each_pair's_order": {"agree": 1, "disagree": 0}, "mean_difference": -0.075, "mean_absolute_difference_as_percent_of_the_mean_size": 2.7, "mean_absolute_difference_in_changes_between_members_as_percent_of_their_mean_size": 3.6}, "RPBE against r²SCAN+rVV10": {"on_each_member's_sign": {"agree": 2, "disagree": 0}, "on_each_pair's_order": {"agree": 1, "disagree": 0}, "mean_difference": -0.255, "mean_absolute_difference_as_percent_of_the_mean_size": 9.3, "mean_absolute_difference_in_changes_between_members_as_percent_of_their_mean_size": 10.8}}}, {"quantity": "the reaction energy, in eV", "methods_and_checks": [{"for": ["Cl* + H* → HCl(g), at neighbouring atoms of two dimers in one row (Si–Cl and Si–H)"], "about": "Plane-wave PAW DFT on slabs in the DFT code, with no zero-point terms. A learned potential proposed the structures, r²SCAN+rVV10 converged them, and any other method is a single point on those. This sort of step missed our check against measurements. Against 6 measured barriers to the desorption of H₂ from Si, Ge and diamond, and of HCl and HBr from Ge, with zero-point terms added and the lowest of our mechanisms for each, r²SCAN+rVV10 was off by 0.33 eV on average (15% of their mean size), and too high in 4. On the same structures the error was 0.34 eV (15%) in HSE06-D3(BJ), 0.43 eV (19%) in rev-vdW-DF2, 0.49 eV (21%) in RPBE. Of 8 differences over 0.3 eV between those cases, r²SCAN+rVV10 had the right sign in 8, and was off by 0.63 eV (39%) on average. Most of the references rest on desorption peaks with an assumed prefactor, and are uncertain by about 15%. The largest misses, on diamond, are each for one mechanism. RPBE has no dispersion term, so can put a state that dispersion binds, as it does a large adsorbed molecule, far too high. The methods' agreement is therefore also counted without it. A value “on a cluster” is a hybrid's on the slab, corrected to the named method on a cluster that is cut from it, and so isn't independent of that hybrid's."}, {"for": ["H* + H* → H₂(g), at neighbouring atoms of two dimers in one row (Si–H and Si–H)"], "about": "Plane-wave PAW DFT on slabs in the DFT code, with no zero-point terms. A learned potential proposed the structures, r²SCAN+rVV10 converged them, and any other method is a single point on those. This sort of step missed our check against measurements. Against 6 measured barriers to the desorption of H₂ from Si, Ge and diamond, and of HCl and HBr from Ge, with zero-point terms added and the lowest of our mechanisms for each, r²SCAN+rVV10 was off by 0.33 eV on average (15% of their mean size), and too high in 4. On the same structures the error was 0.34 eV (15%) in HSE06-D3(BJ), 0.43 eV (19%) in rev-vdW-DF2, 0.49 eV (21%) in RPBE. Of 8 differences over 0.3 eV between those cases, r²SCAN+rVV10 had the right sign in 8, and was off by 0.63 eV (39%) on average. Most of the references rest on desorption peaks with an assumed prefactor, and are uncertain by about 15%. The largest misses, on diamond, are each for one mechanism. RPBE has no dispersion term, so can put a state that dispersion binds, as it does a large adsorbed molecule, far too high. The methods' agreement is therefore also counted without it."}], "members": [{"member": "Cl* + H* → HCl(g), at neighbouring atoms of two dimers in one row (Si–Cl and Si–H)", "note": "Its own record lists a doubt.", "r²SCAN+rVV10": 3.16, "HSE06-D3(BJ)": 3.15, "rev-vdW-DF2": 3.1, "RPBE": 2.75}, {"member": "H* + H* → H₂(g), at neighbouring atoms of two dimers in one row (Si–H and Si–H)", "r²SCAN+rVV10": 2.31, "HSE06-D3(BJ)": 2.33, "rev-vdW-DF2": 2.24, "RPBE": 2.09, "ωB97M-V": 2.71}], "agreement": {"margin": 0.03, "all methods but RPBE": {"on_each_member's_sign": {"agree": 2, "disagree": 0}, "on_each_pair's_order": {"agree": 1, "disagree": 0}}, "all methods": {"on_each_member's_sign": {"agree": 2, "disagree": 0}, "on_each_pair's_order": {"agree": 1, "disagree": 0}}, "HSE06-D3(BJ) against r²SCAN+rVV10": {"on_each_member's_sign": {"agree": 2, "disagree": 0}, "on_each_pair's_order": {"agree": 1, "disagree": 0}, "mean_difference": 0.005, "mean_absolute_difference_as_percent_of_the_mean_size": 0.5, "mean_absolute_difference_in_changes_between_members_as_percent_of_their_mean_size": 3.5}, "rev-vdW-DF2 against r²SCAN+rVV10": {"on_each_member's_sign": {"agree": 2, "disagree": 0}, "on_each_pair's_order": {"agree": 1, "disagree": 0}, "mean_difference": -0.065, "mean_absolute_difference_as_percent_of_the_mean_size": 2.4, "mean_absolute_difference_in_changes_between_members_as_percent_of_their_mean_size": 1.2}, "RPBE against r²SCAN+rVV10": {"on_each_member's_sign": {"agree": 2, "disagree": 0}, "on_each_pair's_order": {"agree": 1, "disagree": 0}, "mean_difference": -0.315, "mean_absolute_difference_as_percent_of_the_mean_size": 11.5, "mean_absolute_difference_in_changes_between_members_as_percent_of_their_mean_size": 22.4}}}]}